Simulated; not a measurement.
{"formula": "Hf3Ge2", "space_group": "P4/mbm", "property": "relaxed structure and ground state", "method": {"name": "OFR2", "program": "VASP 6.6.1", "in_general": "The crystal is relaxed with density functional theory in VASP, a plane-wave PAW code, using OFR2, a meta-GGA functional that takes the density's Laplacian in place of the orbitals' kinetic energy, with spin. DFT starts from a learned potential's guess (PET-MAD or PET-OMat) where that lies near the starting structure, and from the starting structure too where the guess goes far. A few collinear magnetic orders are tried wherever a moment survives, and the relaxation keeps the starting symmetry unless such an order lowers it. All this is at 0 K, for perfectly ordered crystals, without zero-point energy, spin–orbit coupling, a Hubbard U or long-range dispersion forces. VASP gives the energies, forces and stresses, and our own optimiser moves the atoms and the cell, with the stress corrected for the finite cutoff. In our tests 14 of 17 magnets with up to four atoms gave a result, for 4 to 38 core-hours each, and most larger ones hadn't after three hours on 16 CPUs. Its stress missed its energy's slope by enough to move the volumes of elemental H, Mn and Fe by 4 to 5%, and its forces on Zr were noisy by up to 0.08 eV/Å. Two elements that it doesn't take here converged in it to energies that seem too low by over 0.1 eV per atom, and a compound could do the same.", "caveats": ["In our tests this functional took one or more elements, which it isn't run on, to energies that seem too low by over 0.1 eV per atom. A compound could do the same."]}, "structure": {"cell": {"a": 7.084, "c": 3.67}, "sites": [["Hf", "2a", 0, 0, 0], ["Hf", "4h", 0.17, 0.67, 0.5], ["Ge", "4g", 0.3694, 0.8694, 0]], "relaxed_in": "OFR2", "starting_structure": "a calculated one from the Materials Project", "before_relaxation": {"space_group": "P4/mbm", "cell": {"a": 7.1, "c": 3.701}, "sites": [["Hf", "2a", 0, 0, 0], ["Hf", "4h", 0.17, 0.67, 0.5], ["Ge", "4g", 0.3695, 0.8695, 0]]}}, "values": {"volume_Å3_per_atom": 18.42, "density_g_per_cm3": 12.28, "formation_energy_eV_per_atom": -0.721, "band_gap_eV": 0.0, "magnetic_order": "none"}, "notes_on_the_results": {"notes": ["Relaxed Hf₃Ge₂: space group P4/mbm, 10 atoms in the primitive cell, 18.42 Å³ per atom, 12.28 g/cm³", "Neighbours: Hf1 has 4 Ge at 2.78 Å and 10 Hf (8 at 3.21 and 2 at 3.67 Å). Hf2 has 6 Ge (2 at 2.71 and 4 at 2.82 Å) and 5 Hf (4 at 3.21 and 1 at 3.41 Å). Ge has 1 Ge at 2.62 Å and 8 Hf (2 at 2.71, 2 at 2.78 and 4 at 2.82 Å).", "Formation energy: −0.721 eV per atom, from hcp Hf (space group P6_3/mmc) and Ge (space group Fd-3m).", "Magnetism: no moments. No lower state came from starting with parallel spins.", "Band gap (OFR2): none, so it is a metal. The density of states at the Fermi level, averaged over about 0.1 eV, is 0.67 per eV per atom."]}, "run_times": {"this_calculation": ["VASP, OFR2 single point, 3 runs (10 atoms, light settings): from 4.4 min (160 k-points) to 23 min (24 k-points, spin-polarised) on 4 vCPUs (AMD EPYC), summing to 44 min.", "VASP, OFR2 single point (10 atoms, 252 k-points): 2.2 min on 16 vCPUs (AMD EPYC).", "The learned potential PET-OMat, finite-difference Hessian to precondition DFT's relaxation, 2 runs (10 atoms): 9 s each on 4 vCPUs.", "VASP, OFR2 relaxation, 2 runs (10 atoms, 3 steps): 3.5 min (252 k-points) and 3.7 min (108 k-points) on 16 vCPUs.", "VASP, OFR2 single point with band energies (10 atoms, 224 k-points, bands at 74 k-points): 3.3 min on 16 vCPUs (AMD EPYC).", "Together these used 6.3 vCPU-hours."]}}